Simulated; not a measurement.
{"formula": "PtSnTe", "space_group": "Pca2_1", "property": "point defect", "of": {"defect": "Sn vacancy"}, "method": {"name": "r²SCAN supercell at one k-point, searched from several starting structures in PBEsol, corrected for its size, and set against HSE06's band edges", "program": "VASP 6.6.1, with our DFT code for the band edges and the permittivity, and pydefect 0.10.1 for the correction", "known_error": "This sort of defect wasn't checked systematically, but donors' levels deeper than 0.1 eV were 0.4 eV from measured ones on average, and anion vacancies' 0.6 eV; formation energies were 0.5 eV off for Schottky and Frenkel pairs, nearly all in halides, and a like calculation of neutral oxygen vacancies was 0.8 eV off; those tests had no host whose gap r²SCAN closes."}, "notes": ["Charges from +2 to −2 were calculated, in a supercell of 48 atoms whose images lie 11.3 Å apart. There, at one mean-value k-point, away from Γ, VASP relaxed 14 defect structures with PBEsol, and then, with r²SCAN, the best at each charge that the defect held. A relaxation stops, often at its first step in the second functional, once it is predicted to gain under 4 meV more in the first or 8 meV in the second, and that gain is counted. One that runs out of steps may have up to 50 meV left. The size correction (after Kumagai and Oba) uses a static permittivity of 29 to 30 by axis, from our DFT code's perturbation theory with r²SCAN. That functional gives this crystal a direct gap of only 0.25 eV, so the permittivity is a rough one, from a coarse k-mesh that avoids the points of high symmetry.", "This method has missed carriers that trap themselves on low-spin Co in its oxides, so it may miss one on Pt here, and a level near a band edge may in truth be deeper."], "caution": "Some of these results are doubtful; see the notes after them.", "structure": {"cell": {"a": 6.542, "b": 6.567, "c": 6.528}, "sites": [["Pt", "4a", 0.0043, 0.2452, 0], ["Sn", "4a", 0.1286, 0.1189, 0.37], ["Te", "4a", 0.1247, 0.6287, 0.1229]], "relaxed_in": "r²SCAN", "starting_structure": "a calculated one from the Materials Cloud three-dimensional crystals database, as copied in the data set Massive Atomic Diversity"}, "values": {"host_band_gap_eV": 0.17, "stable_charges": [0, -1], "transition_levels": [{"charges": "0/-1", "above_valence_band_eV": 0.1, "below_conduction_band_eV": 0.07, "kind": "probably a shallow acceptor"}], "formation_energy_with_fermi_level_at_valence_band_top_eV": {"0": 2.81, "-1": 2.91, "-2": 3.4}, "formation_energy_with_fermi_level_in_mid_gap_eV": 2.81, "growth_for_these_energies": {"favours_the_defect": "most", "chemical_potentials_from_elements_at_0_K_eV": {"Sn": -0.88}, "in_equilibrium_with": ["solid PtSn from the Materials Project", "solid PtTe₂ from the Materials Project"]}, "opposite_growth": {"chemical_potentials_from_elements_at_0_K_eV": {"Sn": -0.08}, "in_equilibrium_with": ["solid SnTe (structure by analogy)", "solid Pt₂Sn₃ from the Materials Project"], "adds_to_formation_energy_eV": 0.81}, "unpaired_electrons": {"0": 2, "-1": 1}}, "ground_state": {"method": "r²SCAN", "program": "our DFT code", "energy_above_hull_meV_per_atom": 0, "magnetic_order": "none"}, "notes_on_the_results": {"notes": ["Aligned by the mean electrostatic potential, HSE06's valence-band top lies 0.15 eV below r²SCAN's, and its conduction-band bottom 0.05 eV below r²SCAN's, whose gap is 0.06 eV with the supercell's settings. Spin–orbit coupling is left out, and may narrow that gap by up to a few tenths of an eV. Unless it is said below, a deep level stays put while those edges move, so its depth changes by that edge's shift.", "At a charge of 0 the hole has a wide orbital made of the band's own states, so that hole's energy is counted from the valence-band top, and moves with it from r²SCAN to HSE06.", "At a charge of 0, with two unpaired electrons and 57% of the atoms' spin on two Pt and two Te, its 3 nearest Pt (at first 2.68 Å away) move about 0.15 Å outwards, and its nearest Te (at first 2.87 Å away) moves about 0.35 Å inwards. At a charge of −1, with one unpaired electron and 48% of the atoms' spin on two Pt and one Te, its 3 nearest Pt (at first 2.68 Å away) move about 0.15 Å outwards, and its nearest Te (at first 2.87 Å away) moves about 0.3 Å inwards.", "With the Fermi level at the valence-band top, the formation energy is 3.34 eV at a charge of +2 and 3.05 eV at +1. By these runs those charges are never stable, and in a larger cell the defect may not keep them.", "The level (0/−1) is probably shallow, since nearly all of its depth is the correction for the cell's size. The level (0/−1) lies so near the conduction-band bottom that the charge −1 may not be stable. Each charge's spin was chosen at a k-point that splits degenerate levels, and in PBEsol unless another came close there, so a higher one may be the true one.", "Another form of this crystal is 4 meV per atom lower, so this one may be unstable to a distortion that this supercell can't hold.", "The remaining notes are on the crystal's structure and ground state.", "Without spin–orbit coupling, a narrow gap in r²SCAN of a compound of Sb, Te, Hg or Tl can be too wide as well as too narrow."]}, "run_times": {"this_property": ["Our DFT code, r²SCAN single point (12 atoms, 36 k-points): 12 s on 4 vCPUs (AMD EPYC).", "Our DFT code, HSE06 single point with band energies, 3 runs (12 atoms, 54 k-points): from 5.0 min (bands at 6 k-points) to 7.9 min (bands at 9 k-points) on 16 vCPUs (Intel Xeon), summing to 20 min.", "Our DFT code, HSE06 single point (12 atoms, 54 k-points): 2.0 min on 16 vCPUs (Intel Xeon).", "Our DFT code, r²SCAN single point with band energies (12 atoms, 5×5×5 k-mesh, bands at 4 k-points): 37 s on 4 vCPUs (Intel Xeon).", "Our DFT code, r²SCAN DFPT permittivity and Born charges with their ground state (12 atoms, 36 k-points): 6.2 min on 16 vCPUs (Intel Xeon).", "Our DFT code, r²SCAN DFPT Γ-point phonons with their ground state (12 atoms, 36 k-points): 28 min on 16 vCPUs (Intel Xeon).", "pydefect, finite-size charge corrections, 14 runs: 2 to 3 s each on 4 vCPUs, summing to 30 s.", "Its runs, timed or not, include those on the perfect crystal, and any on an element, but not those behind its hull of competing phases."]}}